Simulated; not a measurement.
{"series": "Capture at the (0/-1) level of Sc on a cation's site, in several hosts", "what_changes": "the host", "about": "These values are gathered from the members' own records, and the series may have further members that aren't given here. A pair of members is compared in the methods that have both. The methods disagree on it if two put it in opposite orders, each by more than any stated margin, and it's otherwise too close to tell if one is within that margin. Signs are counted likewise. A percentage is null where the mean size is within the margin. Agreement between methods doesn't show that they're right.", "quantities": [{"quantity": "the level above the valence band, in eV", "methods_and_checks": ["DFT, in supercells of 120 to 224 sites, with the screened hybrid HSE06, r²SCAN with 1/ε∞ of exact exchange (DD-r²SCAN), the middle-range hybrid HISS and plain r²SCAN. Each has its own band edges and its own curves, along the line between the two charges' minima. A small v is a vacancy. HSE06's levels passed their lab check, missing 55 measured ones, mostly in Si, Ge and GaN, by 0.13 eV on average (10% of the gap), while HISS's and r²SCAN's failed it. HSE06's differences within a host missed by 0.14 eV, nearly their own mean size, its only three in oxides were about 0.4 eV too shallow, and no gate oxide or silicon nitride was checked."], "members": [{"member": "Sc_Sn in rutile SnO₂", "note": "Its own record has further notes.", "DD-r²SCAN": 1.24, "HISS": 1.23, "r²SCAN": 0.11}, {"member": "Sc_Ce in fluorite CeO₂", "note": "Its own record has further notes.", "HISS": 1.22, "r²SCAN": 0.19}, {"member": "Sc_Ti in anatase TiO₂", "note": "Its own record has further notes. The search for starts, in HSE06 or r²SCAN, met a state well under its own lowest Sc_Ti(0), at this charge or another, in which the host had rearranged further or another defect had formed. That state wasn't taken as a start.", "DD-r²SCAN": 0.99, "HISS": 1.37, "r²SCAN": 0.09}, {"member": "Sc_Ge in rutile GeO₂", "DD-r²SCAN": 0.91}, {"member": "Sc_La in hexagonal La₂O₃", "note": "Its own record has further notes. The carrier lies on a few of the host's atoms, with much of it far from the defect. So this is probably the host's own polaron, held at most by the defect's charge and strain.", "DD-r²SCAN": 5.4, "HISS": 5.55, "r²SCAN": 4.12}, {"member": "Sc_Zr in monoclinic ZrO₂", "note": "Its own record has further notes. The search for starts, in HSE06 or r²SCAN, met a state well under its own lowest Sc_Zr(0), at this charge or another, in which the host had rearranged further or another defect had formed. That state wasn't taken as a start.", "DD-r²SCAN": 1.04, "HISS": 1.17, "r²SCAN": 0.08}, {"member": "Sc_Hf in Hf₀.₅Zr₀.₅O₂ in hafnia's polar orthorhombic form, with Hf and Zr in alternate (001) planes", "note": "Its own record has further notes. The search for starts, in HSE06 or r²SCAN, met a state well under its own lowest Sc_Hf(0), at this charge or another, in which the host had rearranged further or another defect had formed. That state wasn't taken as a start.", "DD-r²SCAN": 1.14, "HISS": 1.27}, {"member": "Sc_Y in bixbyite Y₂O₃", "note": "It lies on site 1 of Y's 2 kinds (6 O at a mean 2.28 Å in the crystal). Its own record has further notes.", "DD-r²SCAN": 6.16, "HISS": 6.13, "r²SCAN": 4.63}, {"member": "Sc_Hf in monoclinic HfO₂", "note": "Its own record has further notes. The search for starts, in HSE06 or r²SCAN, met a state well under its own lowest Sc_Hf(0), at this charge or another, in which the host had rearranged further or another defect had formed. That state wasn't taken as a start.", "DD-r²SCAN": 1.07, "HISS": 1.11}, {"member": "Sc_Si in β-Si₃N₄", "DD-r²SCAN": 1.14, "HISS": 1.01}, {"member": "Sc_Hf in polar orthorhombic HfO₂", "note": "Its own record has further notes. The search for starts, in HSE06 or r²SCAN, met a state well under its own lowest Sc_Hf(0), at this charge or another, in which the host had rearranged further or another defect had formed. That state wasn't taken as a start.", "DD-r²SCAN": 1.17, "HISS": 1.26, "r²SCAN": 0.09}, {"member": "Sc_Si in orthorhombic Si₂N₂O", "DD-r²SCAN": 1.73, "HISS": 1.32}, {"member": "Sc_Hf in hafnon, HfSiO₄", "note": "Its own record has further notes. The search for starts, in HSE06 or r²SCAN, met a state well under its own lowest Sc_Hf(0), at this charge or another, in which the host had rearranged further or another defect had formed. That state wasn't taken as a start.", "DD-r²SCAN": 1.12}, {"member": "Sc_Si in α-quartz SiO₂", "note": "Its own record has further notes.", "DD-r²SCAN": 3.21, "HISS": 2.07}, {"member": "Sc_Al in α-Al₂O₃", "DD-r²SCAN": 8.65, "HISS": 8.2, "r²SCAN": 6.87}]}, {"quantity": "the mean of the two charges' relaxation energies, in eV", "methods_and_checks": ["DFT, in supercells of 120 to 224 sites, with the screened hybrid HSE06, r²SCAN with 1/ε∞ of exact exchange (DD-r²SCAN), the middle-range hybrid HISS and plain r²SCAN. Each has its own band edges and its own curves, along the line between the two charges' minima. A small v is a vacancy. These missed their lab check: 20 in HSE06, mostly in GaN, were too large by 0.17 eV on average (53% of their mean), as an offset and not a factor, though changes within a host were good to 28%."], "members": [{"member": "Sc_Sn in rutile SnO₂", "note": "Its own record has further notes. HSE06's and DD-r²SCAN's rest on an extended curve.", "DD-r²SCAN": 1.3, "HISS": 1.4, "r²SCAN": 0.3}, {"member": "Sc_Ce in fluorite CeO₂", "note": "Its own record has further notes. HSE06's, DD-r²SCAN's and r²SCAN's rest on an extended curve.", "DD-r²SCAN": 1.2, "HISS": 1.44}, {"member": "Sc_Ti in anatase TiO₂", "note": "Its own record has further notes. HSE06's, DD-r²SCAN's and r²SCAN's rest on an extended curve.", "DD-r²SCAN": 1.37, "HISS": 1.61}, {"member": "Sc_Ge in rutile GeO₂", "note": "HSE06's, DD-r²SCAN's and HISS's rest on an extended curve.", "DD-r²SCAN": 1.39, "HISS": 1.47}, {"member": "Sc_La in hexagonal La₂O₃", "note": "Its own record has further notes. The carrier lies on a few of the host's atoms, with much of it far from the defect. So this is probably the host's own polaron, held at most by the defect's charge and strain. HSE06's, DD-r²SCAN's, HISS's and r²SCAN's rest on an extended curve.", "DD-r²SCAN": 0.98, "HISS": 0.97, "r²SCAN": 0.81}, {"member": "Sc_Zr in monoclinic ZrO₂", "note": "Its own record has further notes. HSE06's, DD-r²SCAN's, HISS's and r²SCAN's rest on an extended curve.", "DD-r²SCAN": 1.24, "HISS": 1.44}, {"member": "Sc_Hf in Hf₀.₅Zr₀.₅O₂ in hafnia's polar orthorhombic form, with Hf and Zr in alternate (001) planes", "note": "Its own record has further notes. HSE06's, DD-r²SCAN's and r²SCAN's rest on an extended curve.", "DD-r²SCAN": 1.28, "HISS": 1.41}, {"member": "Sc_Y in bixbyite Y₂O₃", "note": "It lies on site 1 of Y's 2 kinds (6 O at a mean 2.28 Å in the crystal). Its own record has further notes. HSE06's, DD-r²SCAN's, HISS's and r²SCAN's rest on an extended curve.", "DD-r²SCAN": 1.31, "HISS": 1.38, "r²SCAN": 1.16}, {"member": "Sc_Hf in monoclinic HfO₂", "note": "Its own record has further notes. HSE06's, DD-r²SCAN's and HISS's rest on an extended curve.", "DD-r²SCAN": 1.24, "HISS": 1.41}, {"member": "Sc_Si in β-Si₃N₄", "note": "HSE06's and r²SCAN's rest on an extended curve.", "DD-r²SCAN": 0.87}, {"member": "Sc_Hf in polar orthorhombic HfO₂", "note": "Its own record has further notes. HSE06's, DD-r²SCAN's and r²SCAN's rest on an extended curve.", "DD-r²SCAN": 1.29, "HISS": 1.4}, {"member": "Sc_Si in orthorhombic Si₂N₂O", "note": "HSE06's and r²SCAN's rest on an extended curve.", "HISS": 1.2, "r²SCAN": 0.49}, {"member": "Sc_Hf in hafnon, HfSiO₄", "note": "Its own record has further notes. HSE06's, DD-r²SCAN's and HISS's rest on an extended curve.", "DD-r²SCAN": 1.38, "HISS": 1.49}, {"member": "Sc_Si in α-quartz SiO₂", "note": "Its own record has further notes.", "DD-r²SCAN": 1.66, "HISS": 1.54, "r²SCAN": 0.58}, {"member": "Sc_Al in α-Al₂O₃", "note": "HSE06's and r²SCAN's rest on an extended curve.", "DD-r²SCAN": 1.23, "HISS": 1.24, "r²SCAN": 1.03}]}, {"quantity": "the classical barrier to capturing an electron, in eV, where the level is in the gap and the curves give one under 2.5", "methods_and_checks": ["DFT, in supercells of 120 to 224 sites, with the screened hybrid HSE06, r²SCAN with 1/ε∞ of exact exchange (DD-r²SCAN), the middle-range hybrid HISS and plain r²SCAN. Each has its own band edges and its own curves, along the line between the two charges' minima. A small v is a vacancy. These missed their lab check: half of 16 in HSE06 were 0.12 to 2.3 eV where the measured activation energy is under 0.09, so a high one doesn't show that the real capture is slow."], "members": [{"member": "Sc_Sn in rutile SnO₂", "note": "Its own record has further notes. r²SCAN's rests on an extended curve."}, {"member": "Sc_Ce in fluorite CeO₂", "note": "Its own record has further notes. HSE06's and DD-r²SCAN's rest on an extended curve."}, {"member": "Sc_Ti in anatase TiO₂", "note": "Its own record has further notes."}, {"member": "Sc_Ge in rutile GeO₂"}, {"member": "Sc_La in hexagonal La₂O₃", "note": "Its own record has further notes. The carrier lies on a few of the host's atoms, with much of it far from the defect. So this is probably the host's own polaron, held at most by the defect's charge and strain. DD-r²SCAN's and r²SCAN's rest on an extended curve.", "DD-r²SCAN": 0.02}, {"member": "Sc_Zr in monoclinic ZrO₂", "note": "Its own record has further notes."}, {"member": "Sc_Hf in Hf₀.₅Zr₀.₅O₂ in hafnia's polar orthorhombic form, with Hf and Zr in alternate (001) planes", "note": "Its own record has further notes. HSE06's is over 2.5."}, {"member": "Sc_Y in bixbyite Y₂O₃", "note": "It lies on site 1 of Y's 2 kinds (6 O at a mean 2.28 Å in the crystal). Its own record has further notes. HSE06's, DD-r²SCAN's, HISS's and r²SCAN's rest on an extended curve.", "DD-r²SCAN": 0.08}, {"member": "Sc_Hf in monoclinic HfO₂", "note": "Its own record has further notes. HSE06's is over 2.5."}, {"member": "Sc_Si in β-Si₃N₄", "note": "HSE06's is over 2.5."}, {"member": "Sc_Hf in polar orthorhombic HfO₂", "note": "Its own record has further notes. HSE06's is over 2.5."}, {"member": "Sc_Si in orthorhombic Si₂N₂O", "note": "HSE06's is over 2.5."}, {"member": "Sc_Hf in hafnon, HfSiO₄", "note": "Its own record has further notes. HSE06's is over 2.5."}, {"member": "Sc_Si in α-quartz SiO₂", "note": "Its own record has further notes. HSE06's is over 2.5."}, {"member": "Sc_Al in α-Al₂O₃", "note": "HISS's and r²SCAN's rest on an extended curve.", "DD-r²SCAN": 0.02, "HISS": 0.0}]}, {"quantity": "the classical barrier to capturing a hole, in eV, where the level is in the gap and the curves give one under 2.5", "methods_and_checks": ["DFT, in supercells of 120 to 224 sites, with the screened hybrid HSE06, r²SCAN with 1/ε∞ of exact exchange (DD-r²SCAN), the middle-range hybrid HISS and plain r²SCAN. Each has its own band edges and its own curves, along the line between the two charges' minima. A small v is a vacancy. These missed their lab check: half of 16 in HSE06 were 0.12 to 2.3 eV where the measured activation energy is under 0.09, so a high one doesn't show that the real capture is slow."], "members": [{"member": "Sc_Sn in rutile SnO₂", "note": "Its own record has further notes. HSE06's, DD-r²SCAN's and HISS's rest on an extended curve.", "DD-r²SCAN": 0.0, "HISS": 0.0, "r²SCAN": 0.03}, {"member": "Sc_Ce in fluorite CeO₂", "note": "Its own record has further notes. HSE06's, DD-r²SCAN's, HISS's and r²SCAN's rest on an extended curve.", "DD-r²SCAN": 0.0, "HISS": 0.0}, {"member": "Sc_Ti in anatase TiO₂", "note": "Its own record has further notes. HSE06's, DD-r²SCAN's, HISS's and r²SCAN's rest on an extended curve.", "DD-r²SCAN": 0.02, "HISS": 0.01}, {"member": "Sc_Ge in rutile GeO₂", "note": "HSE06's, DD-r²SCAN's and HISS's rest on an extended curve.", "DD-r²SCAN": 0.03, "HISS": 0.06}, {"member": "Sc_La in hexagonal La₂O₃", "note": "Its own record has further notes. The carrier lies on a few of the host's atoms, with much of it far from the defect. So this is probably the host's own polaron, held at most by the defect's charge and strain. HSE06's is over 2.5."}, {"member": "Sc_Zr in monoclinic ZrO₂", "note": "Its own record has further notes. HSE06's, DD-r²SCAN's, HISS's and r²SCAN's rest on an extended curve.", "DD-r²SCAN": 0.0, "HISS": 0.01, "r²SCAN": 0.04}, {"member": "Sc_Hf in Hf₀.₅Zr₀.₅O₂ in hafnia's polar orthorhombic form, with Hf and Zr in alternate (001) planes", "note": "Its own record has further notes. HSE06's, DD-r²SCAN's and r²SCAN's rest on an extended curve.", "DD-r²SCAN": 0.0, "HISS": 0.0}, {"member": "Sc_Y in bixbyite Y₂O₃", "note": "It lies on site 1 of Y's 2 kinds (6 O at a mean 2.28 Å in the crystal). Its own record has further notes. HSE06's is over 2.5."}, {"member": "Sc_Hf in monoclinic HfO₂", "note": "Its own record has further notes. HSE06's, DD-r²SCAN's and HISS's rest on an extended curve.", "DD-r²SCAN": 0.0, "HISS": 0.01}, {"member": "Sc_Si in β-Si₃N₄", "note": "HSE06's, DD-r²SCAN's, HISS's and r²SCAN's rest on an extended curve.", "DD-r²SCAN": 0.06, "HISS": 0.01, "r²SCAN": 0.04}, {"member": "Sc_Hf in polar orthorhombic HfO₂", "note": "Its own record has further notes. HSE06's, DD-r²SCAN's and r²SCAN's rest on an extended curve.", "DD-r²SCAN": 0.0, "HISS": 0.0}, {"member": "Sc_Si in orthorhombic Si₂N₂O", "note": "HSE06's, DD-r²SCAN's, HISS's and r²SCAN's rest on an extended curve.", "HISS": 0.02, "r²SCAN": 0.0}, {"member": "Sc_Hf in hafnon, HfSiO₄", "note": "Its own record has further notes. HSE06's, DD-r²SCAN's and HISS's rest on an extended curve.", "DD-r²SCAN": 0.0, "HISS": 0.04}, {"member": "Sc_Si in α-quartz SiO₂", "note": "Its own record has further notes. HSE06's is not found, as the level stops moving. DD-r²SCAN's, HISS's and r²SCAN's rest on an extended curve. In HSE06 the carrier moves to other atoms on the way to the valence band, and the curves follow it.", "HISS": 0.08, "r²SCAN": 0.06}, {"member": "Sc_Al in α-Al₂O₃", "note": "HSE06's is over 2.5."}]}]}